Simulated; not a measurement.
{"formula": "Ba2Ag3ZnSb4", "space_group": "P-4m2", "property": "plasma frequency and Fermi velocity", "method": {"name": "r²SCAN+rVV10", "program": "The DFT code and BoltzTraP2 26.3.1", "known_error": "In our tests on 28 metals, its plasma frequencies missed the measured ones by 13% in the median and were mostly too high, most of all in the magnets Fe and FeSn, at 1.7 and 2.6 times the measured."}, "notes": ["BoltzTraP2 interpolated the bands from 3410 irreducible k-points. The sums over the Fermi surface are at 300 K, without spin–orbit coupling. The plasma frequency is Drude's, unscreened. All electrons are taken to have one mean free path λ, which isn't calculated. Correlations that make electrons heavier are left out."], "values": {"plasma_frequency_eV": 4.25, "rms_fermi_velocity_1e5_m_per_s": 10.6, "resistivity_times_mean_free_path_1e-16_ohm_m2": 32.6, "lowest_plasma_frequency_eV": 0.61, "highest_plasma_frequency_eV": 5.19, "resistivity_times_mean_free_path_along_best_axis_1e-16_ohm_m2": 22.2, "resistivity_times_mean_free_path_along_worst_axis_1e-16_ohm_m2": 583}, "structure": {"cell": {"a": 4.832, "c": 11.423}, "sites": [["Ba", "2g", 0, 0.5, 0.2464], ["Ag", "1a", 0, 0, 0], ["Ag", "2g", 0, 0.5, 0.6327], ["Zn", "1b", 0.5, 0.5, 0], ["Sb", "1c", 0.5, 0.5, 0.5], ["Sb", "1d", 0, 0, 0.5], ["Sb", "2g", 0, 0.5, 0.8713]], "relaxed_in": "r²SCAN+rVV10", "starting_structure": "a calculated one from the Alexandria database"}, "ground_state": {"method": "r²SCAN+rVV10", "program": "dft", "energy_above_hull_meV_per_atom": 19, "magnetic_order": "none"}, "notes_on_the_results": {"notes": ["The plasma frequency is 5.19 eV in the ab plane and 0.61 along c, with a root mean square of 4.25. On their own k-mesh, these sums have 0.16 states per eV and atom at the Fermi level.", "The resistivity times λ is 22.2 × 10⁻¹⁶ Ω m² in the ab plane and 583 along c, with a harmonic mean of 32.6."]}, "run_times": {"this_property": ["r²SCAN+rVV10 single point with band energies, 13 runs (10 atoms, 192 k-points): from 11 s (bands at 40 k-points) to 91 s (bands at 1,260 k-points) on 16 vCPUs (AMD EPYC), summing to 9.5 min.", "BoltzTraP2, band interpolation and Boltzmann transport, 5 runs (10 atoms, 5 bands): from 5 s (495 irreducible k-points) to 12 s (1,260 irreducible k-points) on 4 vCPUs (AMD EPYC), summing to 35 s.", "BoltzTraP2, band interpolation and Boltzmann transport (10 atoms, 5 bands, 3,410 irreducible k-points): 58 s on 32 vCPUs (AMD EPYC).", "Together these used 3.1 vCPU-hours."]}}